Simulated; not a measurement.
{"formula": "PdSnTe4", "space_group": "P2/m", "property": "electric field gradients and quadrupole couplings", "method": {"name": "r²SCAN+rVV10", "program": "our DFT code", "known_error": "In our tests on 74 crystals, 83 quadrupole couplings of various elements lay typically 10% from the measured ones, and within 25% four times in five, though small ones can be far off."}, "notes": ["The gradients are for atoms at rest. Vzz is the tensor's principal value of largest size. A coupling is the size of eQVzz/h, for the isotope's tabulated quadrupole moment Q (Stone, IAEA, INDC(NDS)-0833, 2021). A site's number counts its element's sites in the structure's order.", "Spin–orbit coupling is left out, which can move the gradients at and beside Sn and Te. In our tests it moved some heavy elements' by next to nothing, and Bi's in Bi₂Se₃ by over half.", "The gradient at Pd is what is left of large parts that cancel. In our repeats of gradients over 0.3 × 10²¹ V/m² that passed our other checks, our DFT code's and VASP's sizes differed by over a quarter at 3 of 36 sites of Pd and 12 of 55 of Pt."], "caution": "Some of these results are doubtful; see the notes after them.", "structure": {"cell": {"a": 5.469, "b": 4.167, "c": 7.209, "beta": 89.47}, "sites": [["Pd", "1a", 0, 0, 0], ["Sn", "1f", 0, 0.5, 0.5], ["Te", "2m", 0.2979, 0, 0.6892], ["Te", "2n", 0.2654, 0.5, 0.1424]], "relaxed_in": "r²SCAN+rVV10", "starting_structure": "a calculated one from the Alexandria database"}, "values": {"sites": {"Pd": {"Vzz_1e21_V_per_m2": 1.44, "asymmetry": 0.71, "Vzz_axis": "towards a neighbouring Te", "isotope": "105Pd", "quadrupole_coupling_size_MHz": 23.0, "highest_NQR_line_MHz": 6.39}, "Sn": {"Vzz_1e21_V_per_m2": -4.44, "asymmetry": 0.67}, "Te1": {"Vzz_1e21_V_per_m2": 7.77, "asymmetry": 0.74}, "Te2": {"Vzz_1e21_V_per_m2": 9.83, "asymmetry": 0.54}}}, "ground_state": {"method": "r²SCAN+rVV10", "program": "our DFT code", "energy_above_hull_meV_per_atom": 23, "magnetic_order": "none"}, "notes_on_the_results": {"notes": ["At Pd, a coarser mesh of k-points changes the gradient by 7%.", "By Löwdin's projections, Pd's d orbitals hold 9.19 electrons, and dxy + dx²−y² − (dxz + dyz)/2 − dz² is +0.02, with z along the axis of Vzz. These counts move charge from anions to cations, so they compare only between sites with like neighbours, and to about 0.03 electron. A positive imbalance makes Vzz more positive, but uneven p orbitals, which aren't counted, often outweigh it.", "At Sn, Te1 and Te2, a coarser mesh of k-points may change the gradient by up to a quarter, or by 0.04 × 10²¹ V/m² where it is small."]}, "run_times": {"this_property": ["Our DFT code, r²SCAN+rVV10 single point with electric field gradients, 2 runs (6 atoms): 15 s (1,120 k-points) and 28 s (2,340 k-points) on 16 vCPUs (AMD EPYC).", "Our DFT code, r²SCAN+rVV10 single point (6 atoms, 540 k-points): 14 s on 16 vCPUs (AMD EPYC).", "Together these used 15 vCPU-minutes."]}}